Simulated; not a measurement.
{"formula": "EuHgSn", "space_group": "P6_3mc", "property": "vacancy", "of": {"defect": "Hg vacancy", "charge": 0}, "method": {"name": "r²SCAN supercell, relaxed in a fixed cell", "program": "dft", "known_error": "In 25 pure metals the vacancy's energy was 0.3 eV from the measured one on average and up to 1.1 eV off; no alloy or metallic compound was checked, and of magnetic compounds only two oxides, whose O vacancies were 0.3 and 0.9 eV too high."}, "notes": ["It is in a ferromagnetic supercell of 48 atoms that repeats every 9.8 Å.", "Without a U, a semilocal functional misjudges the 4f shell of Eu. So a vacancy that changes the number of 4f electrons may be 1 eV or more off, and in an oxide one that adds to them is probably too cheap.", "In the compound the chemical potential of Hg is at most its element's, and wherever it is lower, the vacancy costs less by as much.", "The values leave out spin–orbit coupling.", "The remaining notes are on the crystal's structure and ground state.", "r²SCAN puts Eu's filled 4f levels too high, which narrows the gap of a compound of divalent Eu or closes it, and its volume can be 5% too small.", "r²SCAN can choose the wrong magnetic order in a metal."], "caution": "Some of these results are doubtful; see the notes after them.", "structure": {"cell": {"a": 4.919, "c": 7.916}, "sites": [["Eu", "2a", 0, 0, 0], ["Hg", "2b", "1/3", "2/3", 0.1946], ["Sn", "2b", "1/3", "2/3", 0.7841]], "relaxed_in": "r²SCAN", "starting_structure": "a calculated one from the Materials Project"}, "values": {"formation_energy_with_its_atom_put_in_its_element_eV": 0.91, "the_same_with_no_atom_moved_eV": 1.24, "element_as": "solid Hg (space group R-3m)", "change_of_net_moment_muB": -1.1}, "ground_state": {"method": "r²SCAN", "program": "dft", "energy_above_hull_meV_per_atom": 0, "magnetic_order": "ferromagnetic", "kind_of_order_is_decided_in_this_method": false}, "notes_on_the_results": {"notes": ["The energy with no atom moved is rough, since it adds the gain by relaxing as found on the relaxation's coarser k-points.", "Relaxing moves the nearest atoms: 4 Sn by between 0.11 Å inwards and 0.09 Å outwards; 3 Eu by 0.22 Å inwards.", "The final run's finer k-points lowered the vacancy's energy by 0.10 eV, which is included. A learned potential (PET-OMat) gave DFT its first guess, and found no other low minimum by pushing the atoms around this vacancy.", "The remaining notes are on the crystal's structure and ground state.", "Learned potentials relaxed some other structures of this formula and put them higher, and DFT didn't calculate them, so one may still be lower.", "The magnetic order is undecided, since the lowest states are too close to rank with confidence.", "Spin–orbit coupling takes the ground state's density of states at the Fermi level from 0.14 to 0.18 per eV per atom."]}, "run_times": {"this_property": ["The learned potential PET-OMat, relaxations of a supercell with a vacancy (47 atoms, 1 defect position): 28 s on 16 vCPUs (AMD EPYC).", "r²SCAN relaxation in a fixed cell, 2 runs (18 k-points, spin-polarised, 4 steps): 2.1 min (47 atoms) and 5.0 min (48 atoms) on 16 vCPUs.", "r²SCAN single point, 2 runs (6 atoms, spin-polarised): 20 s (144 k-points) and 62 s (1,152 k-points) on 4 vCPUs (AMD EPYC).", "r²SCAN single point, 2 runs (47 atoms, spin-polarised): 80 s (18 k-points) and 4.5 min (144 k-points) on 16 vCPUs (AMD EPYC).", "Together these used 3.7 vCPU-hours.", "Its runs, timed or not, include those on the perfect crystal, but not any shared ones behind its element's energy."]}}